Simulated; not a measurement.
{"formula": "UAl3", "space_group": "Pm-3m", "property": "relaxed structure and ground state", "method": {"name": "PBE", "program": "dft", "in_general": "The crystal is relaxed with density functional theory in a plane-wave PAW code, using PBE, a GGA functional, with spin. DFT starts from a learned potential's guess (PET-MAD or PET-OMat) where that lies near the starting structure, and from the starting structure too where the guess goes far. A few collinear magnetic orders are tried wherever a moment survives, and the relaxation keeps the starting symmetry unless such an order lowers it. All this is at 0 K, for perfectly ordered crystals, without zero-point energy, spin–orbit coupling, a Hubbard U or long-range dispersion forces.", "caveats": ["The moments on uranium are the spins alone, without the orbital moment, which opposes the spin and is usually as large or larger. The real moments on uranium, and their order, may be quite different, and in many such metals they vanish.", "Spin–orbit coupling, which is left out, splits the 5f bands of uranium, and DFT can miss strong correlation in them, so the real states at the Fermi level may be quite different."]}, "notes": ["The moments on uranium are the spins alone, without the orbital moment, which opposes the spin and is usually as large or larger. The real moments on uranium, and their order, may be quite different, and in many such metals they vanish.", "Uranium has no stable isotope, so this crystal is radioactive."], "caution": "Some of these results are doubtful; see the notes after them.", "values": {"volume_Å3_per_atom": 19.5, "density_g_per_cm3": 6.79, "formation_energy_eV_per_atom": -0.146, "band_gap_eV": 0.0, "magnetic_order": "antiferromagnetic", "net_spin_moment_μB_per_formula_unit": 0.0, "largest_atomic_spin_moment_μB": 2.04}, "structure": {"cell": {"a": 4.273}, "sites": [["U", "1a", 0, 0, 0], ["Al", "3c", 0, 0.5, 0.5]], "relaxed_in": "PBE", "starting_structure": "a calculated one from the Materials Project", "before_relaxation": {"space_group": "Pm-3m", "cell": {"a": 4.28}, "sites": [["U", "1a", 0, 0, 0], ["Al", "3c", 0, 0.5, 0.5]]}}, "notes_on_the_results": {"notes": ["Relaxed UAl₃: space group Pm-3m, 4 atoms in the primitive cell, 19.50 Å³ per atom, 6.79 g/cm³", "Neighbours: U has 12 Al at 3.02 Å [cuboctahedron]. Al has 4 U at 3.02 Å and 8 Al at 3.02 Å [cuboctahedron].", "Formation energy: −0.146 eV per atom, from α-U (space group Cmcm) and fcc Al (space group Fm-3m).", "Magnetism: antiferromagnetic, with no net moment. Spins are opposed in all of the U–U pairs at 4.27 Å and in none at 6.04 Å. The spins form alternating (111) layers, 2.5 Å apart. The moments within atomic spheres, whose radii are about 0.4 of each atom's shortest bond and so grow with it, are U ±2.04 μB.", "This is the lowest state found from five collinear starts. On the structure relaxed from parallel spins, rougher runs with fewer k-points give the states these energies in meV per U, by the share of U–U pairs that are opposed: this order (all at 4.26 Å), −85; 2/3 at 4.26 Å, −19.5; parallel, 0; 1/3 at 4.26 Å, +0.4. With each relaxed and with the full k-points, this state lies 86 meV per U below parallel spins. The list leaves out the state without moments, which lies at +137.", "The fillings of the 5f orbitals in these states weren't compared, so some of the difference between them may not be a coupling of the spins. A test from parallel spins can end in the filling that they have here, and so can't rule that out.", "Band gap (PBE): none, so it is a metal. The density of states at the Fermi level, averaged over about 0.1 eV, is 1.47 per eV per atom. Spin–orbit coupling, which is left out, splits the 5f bands of uranium, and DFT can miss strong correlation in them, so the real states at the Fermi level may be quite different."]}, "run_times": {"this_calculation": ["PBE single point, 8 runs: from 1 s (4 atoms, 108 k-points, spin-polarised) to 30 s (8 atoms, 8×8×8 k-mesh, spin-polarised) on 4 vCPUs, summing to 87 s.", "PBE relaxation, 2 runs (spin-polarised, 4 steps): 6 s (4 atoms, 500 k-points) and 43 s (8 atoms, 8×8×8 k-mesh) on 4 vCPUs.", "PBE relaxation (4 atoms, 2,916 k-points, spin-polarised, 2 steps): 8 s on 16 vCPUs (Intel Xeon).", "PBE single point with band energies (8 atoms, 8×8×8 k-mesh, bands at 68 k-points, spin-polarised): 22 s on 4 vCPUs (Intel Xeon).", "Together these used 13 vCPU-minutes."]}}